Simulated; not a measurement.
{"formula": "In3Al5O12", "space_group": "Ia-3d", "property": "elastic stiffness", "method": {"name": "r²SCAN, from the stresses under strains of about 1% with the atoms relaxed, at 0 K", "program": "dft", "known_error": "In our tests of r²SCAN on semiconductors and insulators without moments, the bulk modulus was typically 6% from the measured one (167 crystals), and the shear modulus 4%, mostly too high (57)."}, "notes": ["The constants are the independent ones, in Voigt's notation.", "The first three moduli are a polycrystal's, as Hill's means of Reuss's and Voigt's bounds, and they give the sound speeds and the Debye temperature. The hydrostatic bulk modulus is a single crystal's, in the limit of zero pressure. The minimum conductivity is Cahill's estimate of what vibrations alone would carry in the same solid fully disordered, at high temperature, and isn't the crystal's.", "An elastically stable crystal can still have unstable vibrations.", "The remaining notes are on the crystal's structure and ground state.", "The gap in r²SCAN is typically 20 to 30% too narrow, by our tests."], "structure": {"cell": {"a": 11.834}, "sites": [["In", "24c", 0.125, 0, 0.25], ["Al", "16a", 0, 0, 0], ["Al", "24d", 0.375, 0, 0.25], ["O", "96h", 0.0287, 0.0521, 0.6499]], "relaxed_in": "r²SCAN", "starting_structure": "a calculated one from the Alexandria database"}, "values": {"bulk_modulus_GPa": 184, "shear_modulus_GPa": 95.0, "young_modulus_GPa": 243, "poisson_ratio": 0.28, "elastically_stable": true, "elastic_constants_GPa": {"C11": 300, "C12": 126, "C44": 101}, "density_g_per_cm3": 5.38, "hydrostatic_bulk_modulus_GPa": 184, "bulk_modulus_bounds_GPa": [184, 184], "shear_modulus_bounds_GPa": [94.7, 95.2], "universal_anisotropy_index": 0.03, "bulk_over_shear_modulus": 1.94, "young_moduli_along_x_y_z_GPa": [225, 225, 225], "linear_compressibilities_along_x_y_z_per_TPa": [1.81, 1.81, 1.81], "longitudinal_sound_speed_km_per_s": 7.6, "transverse_sound_speed_km_per_s": 4.2, "mean_sound_speed_km_per_s": 4.68, "debye_temperature_K": 639, "minimum_lattice_thermal_conductivity_W_per_m_K": 1.9}, "ground_state": {"method": "r²SCAN", "program": "dft", "energy_above_hull_meV_per_atom": 48, "magnetic_order": "none"}, "run_times": {"this_property": ["r²SCAN relaxation in a fixed cell for the elastic constants (80 atoms, 3×3×3 k-mesh, 5 steps): 4 s on one H100 GPU.", "r²SCAN relaxation in a fixed cell for the elastic constants, 2 runs (80 atoms, 3×3×3 k-mesh): 58 s (1 step) and 2.0 min (5 steps) on 4 vCPUs.", "Together these used 12 vCPU-minutes and 4 s of an H100."]}}